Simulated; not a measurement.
{"formula": "UPtIn", "space_group": "P-62m", "property": "plasma frequency and Fermi velocity", "method": {"name": "r²SCAN", "program": "The DFT code and BoltzTraP2 26.3.1", "known_error": "In our tests on 28 metals, its plasma frequencies missed the measured ones by 13% in the median and were mostly too high, most of all in the magnets Fe and FeSn, at 1.7 and 2.6 times the measured."}, "notes": ["BoltzTraP2 interpolated the bands from 613 irreducible k-points. The sums over the Fermi surface are at 300 K, without spin–orbit coupling, averaged over magnetic domains. The plasma frequency is Drude's, unscreened. All electrons are taken to have one mean free path λ, which isn't calculated. Correlations that make electrons heavier are left out.", "In reality an actinide's 5f bands are much changed by spin–orbit coupling and by correlation, which are left out, so these figures are only a rough guide wherever those bands reach the Fermi level.", "These are the figures of the magnetic order that is given, and can change much with that order.", "The remaining notes are on the crystal's structure and ground state.", "A partly filled 5f shell has several states in r²SCAN, and a calculation can end in one that is up to 0.1 eV per atom above the lowest, with another gap and another ranking of the magnetic orders. In our tests, r²SCAN's volumes for metals with moments on uranium ran from 4% too small to 7% too large.", "DFT can miss strong correlation in the 5f bands of uranium, so the real states at the Fermi level may be quite different.", "r²SCAN can give a metal moments that are too large, or that the real one lacks, and can choose the wrong order."], "caution": "The crystal's structure or ground state is in some doubt; see the notes after the results.", "structure": {"cell": {"a": 7.486, "c": 4.131}, "sites": [["U", "3f", 0.4148, 0, 0], ["Pt", "1a", 0, 0, 0], ["Pt", "2d", "1/3", "2/3", 0.5], ["In", "3g", 0.7507, 0, 0.5]], "relaxed_in": "r²SCAN", "starting_structure": "a calculated one from the Materials Project"}, "values": {"plasma_frequency_eV": 1.39, "rms_fermi_velocity_1e5_m_per_s": 1.61, "resistivity_times_mean_free_path_1e-16_ohm_m2": 45.5, "lowest_plasma_frequency_eV": 1.17, "highest_plasma_frequency_eV": 1.49, "resistivity_times_mean_free_path_along_best_axis_1e-16_ohm_m2": 39.1, "resistivity_times_mean_free_path_along_worst_axis_1e-16_ohm_m2": 67.6}, "ground_state": {"method": "r²SCAN", "program": "dft", "energy_above_hull_meV_per_atom": 0, "magnetic_order": "antiferromagnetic"}, "notes_on_the_results": {"notes": ["The plasma frequency is 1.49 eV in the ab plane and 1.17 along c, with a root mean square of 1.39. On their own k-mesh, these sums have 0.63 states per eV and atom at the Fermi level.", "The resistivity times λ is 39.1 × 10⁻¹⁶ Ω m² in the ab plane and 67.6 along c, with a harmonic mean of 45.5.", "The remaining notes are on the crystal's structure and ground state.", "The ground state's moments on uranium are the spins alone, without the orbital moments that spin–orbit coupling brings. The real moments on uranium, and their order, may be quite different, and in many such metals they vanish.", "In its magnetic order, a distortion shifts atoms by up to 0.02 Å, which is averaged out in the structure that is given."]}, "run_times": {"this_property": ["r²SCAN single point with band energies, 8 runs (18 atoms, 240 k-points, spin-polarised): from 2.9 min (bands at 40 k-points) to 18 min (bands at 320 k-points) on 16 vCPUs, summing to 74 min.", "BoltzTraP2, band interpolation and Boltzmann transport, 4 runs (18 atoms, 26 bands): from 5 s (40 irreducible k-points) to 12 s (613 irreducible k-points) on 4 vCPUs (AMD EPYC), summing to 32 s.", "Together these used 20 vCPU-hours."]}}